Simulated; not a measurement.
{"formula": "CaSb2F8", "space_group": "C2/m", "property": "Raman spectrum", "method": {"name": "harmonic modes at Γ, from force constants by displacements in r²SCAN+rVV10, and Born charges and Raman tensors by perturbation theory in r²SCAN, with Placzek's formula for a powder's areas at 532 nm and 300 K, off resonance", "program": "The DFT code, with our own scripts for the modes, their symmetries and their areas", "known_error": "In our tests on 40 insulators, half of 110 measured Raman lines were met within 1.4%, and nine in ten within 7%; the line of largest area was the one that is measured strongest in 8 of 10 crystals (whose spectra we took from memory), and no efficiency was set against a measured one."}, "notes": ["Strongest means of largest area. Widths aren't calculated, and a narrow line may stand taller.", "Only a few kinds of bond are examined in naming a mode's motion, so it may also stretch others.", "Wavevectors q are in the reciprocal axes of the conventional cell.", "The values leave out spin–orbit coupling.", "The remaining notes are on the crystal's structure and ground state.", "The gap of a halide in r²SCAN+rVV10 is typically 25 to 35% too narrow, by our tests."], "caution": "Some of these results are doubtful; see the notes after them.", "structure": {"cell": {"a": 9.615, "b": 7.192, "c": 5.158, "beta": 106.9}, "sites": [["Ca", "2a", 0, 0, 0], ["Sb", "4i", 0.3389, 0, 0.6805], ["F", "4i", 0.1377, 0, 0.7041], ["F", "4i", 0.3891, 0, 0.0806], ["F", "8j", 0.1554, 0.2121, 0.2395]], "relaxed_in": "r²SCAN+rVV10", "starting_structure": "a calculated one from the Alexandria database"}, "values": {"lines_allowed_by_symmetry": 15, "strongest_line_cm-1": 477, "strongest_line_percent_of_area": 24, "strongest_line_efficiency_1e-9_per_cm_per_sr": 69, "total_efficiency_1e-9_per_cm_per_sr": 290, "lines": [{"frequency_cm-1": 69, "symmetry": "Bg", "area_percent_of_strongest": 52, "kinetic_energy_and_motion": "F 85%, Sb 15%"}, {"frequency_cm-1": 105, "symmetry": "Ag", "area_percent_of_strongest": 30, "kinetic_energy_and_motion": "Sb 62%, F 38%; shifts SbF₄ groups"}, {"frequency_cm-1": 105, "symmetry": "Bg", "area_percent_of_strongest": 21, "kinetic_energy_and_motion": "F 68%, Sb 32%; turns SbF₄ groups"}, {"frequency_cm-1": 105, "symmetry": "Ag", "area_percent_of_strongest": 33, "kinetic_energy_and_motion": "Sb 74%, F 26%; shifts SbF₄ groups"}, {"frequency_cm-1": 136, "symmetry": "Bg", "area_percent_of_strongest": "<1", "kinetic_energy_and_motion": "F 87%"}, {"frequency_cm-1": 169, "symmetry": "Ag", "area_percent_of_strongest": 3, "kinetic_energy_and_motion": "F 80%, Sb 20%; bends SbF₄ groups"}, {"frequency_cm-1": 214, "symmetry": "Ag", "area_percent_of_strongest": 23, "kinetic_energy_and_motion": "F 98%; bends SbF₄ groups"}, {"frequency_cm-1": 247, "symmetry": "Ag", "area_percent_of_strongest": 8, "kinetic_energy_and_motion": "F 80%, Sb 20%; bends SbF₄ groups"}, {"frequency_cm-1": 261, "symmetry": "Bg", "area_percent_of_strongest": 12, "kinetic_energy_and_motion": "F 80%, Sb 20%; bends SbF₄ groups"}, {"frequency_cm-1": 271, "symmetry": "Bg", "area_percent_of_strongest": 8, "kinetic_energy_and_motion": "F 96%; bends SbF₄ groups"}, {"frequency_cm-1": 328, "symmetry": "Ag", "area_percent_of_strongest": 10, "kinetic_energy_and_motion": "F 99%; bends SbF₄ groups"}, {"frequency_cm-1": 346, "symmetry": "Bg", "area_percent_of_strongest": 11, "kinetic_energy_and_motion": "F 85%, Sb 15%; stretches Sb–F antisymmetrically"}, {"frequency_cm-1": 432, "symmetry": "Ag", "area_percent_of_strongest": 27, "kinetic_energy_and_motion": "F 99%; stretches Sb–F antisymmetrically"}, {"frequency_cm-1": 477, "symmetry": "Ag", "area_percent_of_strongest": 100, "kinetic_energy_and_motion": "F 89%; stretches Sb–F"}, {"frequency_cm-1": 546, "symmetry": "Ag", "area_percent_of_strongest": 83, "kinetic_energy_and_motion": "F 90%; stretches Sb–F"}], "optical_modes_by_where_symmetry_allows_them": {"Raman": "9Ag + 6Bg", "infrared": "6Au + 9Bu"}, "mean_electronic_permittivity": 2.58}, "ground_state": {"method": "r²SCAN+rVV10", "program": "dft", "energy_above_hull_meV_per_atom": 23, "magnetic_order": "none"}, "notes_on_the_results": {"notes": ["The line at 546 cm⁻¹ is 83% as strong as the strongest, so a small error could make them change places.", "In the vibration at 477 cm⁻¹, with the largest move of an atom taken as 0.1 Å, the first-order changes of length include −0.02 to +0.11 Å for Sb–F (1.97 to 2.11 Å long, and changing most at 1.98).", "For the three strongest lines, the sites with at least 15% of the kinetic energy are: F2 (83%) in the Ag line at 477 cm⁻¹; F1 (75%) and F3 (15%) in the Ag line at 546 cm⁻¹; F2 (46%), F3 (37%) and Sb (15%) in the Bg line at 69 cm⁻¹. An element's sites are numbered in the structure's order.", "Its harmonic spectrum, by frozen waves, leaves it unsettled whether any mode is imaginary. The lowest came out at 16i cm⁻¹ at q = (0, 0, 1/2)."]}, "run_times": {"this_property": ["r²SCAN+rVV10 finite-difference Γ-point phonons with their ground state (11 atoms, 60 k-points): 37 s on 16 vCPUs (AMD EPYC).", "r²SCAN DFPT permittivity and Born charges with their ground state (11 atoms, 60 k-points, further k-points of its own for the field's response): 9 s on 16 vCPUs (AMD EPYC).", "r²SCAN DFPT Raman tensors and χ⁽²⁾ with their ground state (11 atoms, 3×3×3 k-mesh, 4×4×4 k-mesh for the density and further k-points of its own for the field's response): 48 s on 16 vCPUs (Intel Xeon).", "Together these used 25 vCPU-minutes."]}}